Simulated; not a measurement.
{"formula": "Sr6BiAl(BO3)6", "space_group": "R-3", "property": "refractive index and optical absorption", "method": {"name": "r²SCAN by independent particles, moved to HSE06's gap, without excitons, local fields, phonons or spin–orbit coupling", "program": "dft", "known_error": "In our tests on 54 crystals with direct gaps over 1.2 eV, it missed the refractive index measured below the gap by 3% on average, while Abbe numbers were about a quarter too high, and absorption near the edge was often only half the measured."}, "notes": ["If p, d or f levels of Bi form a band edge, spin–orbit coupling mixes them, which can brighten a weak or forbidden transition, though not one that parity forbids.", "The onsets share the error of HSE06's gap. In our tests on 56 compounds of Tl, Pb or Bi, HSE06 without spin–orbit coupling missed the measured gap by 0.5 eV on average, and was usually too wide.", "Coordinates of k are in the reciprocal axes of the conventional cell.", "The remaining notes are on the crystal's structure and ground state.", "With spin–orbit coupling a gap in r²SCAN is usually too narrow, so it needn't be nearer the real one than the gap without."], "caution": "Some of these results are doubtful; see the notes after them.", "values": {"refractive_index_at_long_wavelengths": 1.78, "electronic_permittivity": 3.16, "refractive_index_at_589_nm": 1.8, "refractive_index_at_589_nm_by_polarisation": {"across c": 1.79, "along c": 1.82}, "birefringence_at_long_wavelengths": 0.027, "birefringence_at_589_nm": 0.029, "abbe_number": 47, "onset_of_direct_absorption_at_1_per_μm_eV": 5.59, "onset_above_band_gap_eV": 0.03, "onset_of_direct_absorption_at_10_per_μm_eV": 5.63, "direct_absorption_at_589_nm_per_μm": 0, "efficiency_of_an_ideal_solar_cell_0.5_μm_thick_by_direct_absorption_percent": 0.0}, "structure": {"cell": {"a": 12.234, "c": 9.146}, "sites": [["Sr", "18f", 0.0419, 0.472, 0.3039], ["Bi", "3a", 0, 0, 0], ["Al", "3b", 0, 0, 0.5], ["B", "18f", 0.0572, 0.1914, 0.2471], ["O", "18f", 0.0073, 0.2619, 0.1965], ["O", "18f", 0.0322, 0.866, 0.1572], ["O", "18f", 0.0386, 0.1485, 0.3896]], "relaxed_in": "r²SCAN", "starting_structure": "a calculated one from the Materials Cloud three-dimensional crystals database, as copied in the data set Massive Atomic Diversity"}, "ground_state": {"method": "r²SCAN", "program": "dft", "energy_above_hull_meV_per_atom": 0, "magnetic_order": "none"}, "notes_on_the_results": {"notes": ["Every transition is moved up by 0.79 eV, which makes the least direct gap 5.59 eV, as in HSE06. The band gap in HSE06 is 5.56 eV, and without phonons nothing is absorbed between the two.", "The transition across r²SCAN's least direct gap, at the zone-boundary point k = (0.5, 0.5, 0), is weak: its Kane energy 2|p|²/m is 0.62 eV, as a mean over polarisations (0.90 across c and 0.06 along c). The first transition at that point whose mean Kane energy is 1 eV or more lies 0.63 eV higher. But absorption is strong just above that gap, so the transition across the least direct gap doesn't describe the edge.", "The polarisations' onsets lie close together: their spread, from where one reaches 1 per μm to where all do, is 0.03 eV.", "Up to 13 eV, the mean ε₂, smoothed, has peaks of 1.7 at 5.8 eV, 1.7 at 6.3 eV, 2.6 at 7.8 eV and 3.8 at 10.4 eV.", "Spin–orbit coupling, which is left out, narrows the least direct gap by 1.04 eV, and may move the onsets by as much.", "The remaining notes are on the crystal's structure and ground state.", "Without spin–orbit coupling, a wide gap in r²SCAN of an oxide of Bi is typically within about 10% of the measured edge of absorption."]}, "run_times": {"this_property": ["HSE06 single point with band energies (32 atoms, 3×3×3 k-mesh, bands at 3 k-points): 43 s on 16 vCPUs (AMD EPYC).", "r²SCAN single point with independent-particle optics (32 atoms, 54 k-points, 119 empty bands): 15 min on 4 vCPUs (AMD EPYC).", "r²SCAN single point with independent-particle optics (32 atoms, 54 k-points, 1 k-point for the optics, 87 empty bands): 14 s on 16 vCPUs (AMD EPYC).", "Together these used 74 vCPU-minutes."]}}